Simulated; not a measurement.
{"formula": "Mg2NiWO6", "space_group": "R3", "property": "electric field gradients and quadrupole couplings", "method": {"name": "r²SCAN+U (U = 2.4 eV on Ni and 3 eV on W)", "program": "our DFT code", "known_error": "In our tests on 74 crystals, none a known magnet or with a U, 83 quadrupole couplings lay typically 10% from the measured ones, but small ones can be far off, and in four salts with nearly degenerate d orbitals Fe's Mössbauer splittings were mostly 1.6 to 3 times too large."}, "notes": ["The gradients are for atoms at rest. Vzz is the tensor's principal value of largest size. A coupling is the size of eQVzz/h, for the isotope's tabulated quadrupole moment Q (Stone, IAEA, INDC(NDS)-0833, 2021). A site's number counts its element's sites in the structure's order.", "Spin–orbit coupling is left out, which can move the gradients at and beside W. In our tests it moved some heavy elements' by next to nothing, and Bi's in Bi₂Se₃ by over half.", "The gradient at Ni is less sure than the known error says. In our repeats of gradients over 0.3 × 10²¹ V/m² that passed our other checks, our DFT code's and VASP's sizes differed by over a quarter at 17 of 48 sites of Ni and 12 of 44 of Ir, against 4% of all others.", "We haven't compared a gradient at W with measurement, so the known error doesn't cover it.", "The gradients are those of the magnetic state, whose order, uneven filling of the orbitals or slight distortion can give a site a gradient or an asymmetry that the structure's symmetry forbids. Where it makes a site's atoms differ, the largest is given. An NQR line leaves out the hyperfine field of that order, which would split it.", "The remaining notes are on the crystal's structure and ground state.", "In our tests on oxides of divalent Mn or Ni, the gap in r²SCAN with a U was mostly too narrow, by up to 1.8 eV.", "With spin–orbit coupling a gap in r²SCAN+U is usually too narrow, so it needn't be nearer the real one than the gap without.", "r²SCAN+U can choose the wrong magnetic order, or give one to a crystal that really has none."], "caution": "Some of these results are doubtful; see the notes after them.", "values": {"sites": {"Mg1": {"Vzz_1e21_V_per_m2": 1.19, "asymmetry": 0.0, "Vzz_axis": "along c", "isotope": "25Mg", "quadrupole_coupling_size_MHz": 5.75, "highest_NQR_line_MHz": 1.72}, "Mg2": {"Vzz_1e21_V_per_m2": 0.46, "asymmetry": 0.0, "Vzz_axis": "along c", "isotope": "25Mg", "quadrupole_coupling_size_MHz": 2.21, "highest_NQR_line_MHz": 0.663}, "Ni": {"Vzz_1e21_V_per_m2": 0.127, "asymmetry": 0.0, "isotope": "61Ni", "quadrupole_coupling_size_MHz": 0.499, "highest_NQR_line_MHz": 0.249}, "W": {"Vzz_1e21_V_per_m2": 3.44, "asymmetry": 0.0}, "O1": {"Vzz_1e21_V_per_m2": 2.58, "asymmetry": 0.89, "isotope": "17O", "quadrupole_coupling_size_MHz": 1.6, "highest_NQR_line_MHz": 0.43}, "O2": {"Vzz_1e21_V_per_m2": 4.73, "asymmetry": 0.28, "isotope": "17O", "quadrupole_coupling_size_MHz": 2.93, "highest_NQR_line_MHz": 0.865}}}, "structure": {"cell": {"a": 5.115, "c": 13.802}, "sites": [["Mg", "3a", 0, 0, 0], ["Mg", "3a", 0, 0, 0.5016], ["Ni", "3a", 0, 0, 0.2099], ["W", "3a", 0, 0, 0.7054], ["O", "9b", 0.0322, 0.3341, 0.7731], ["O", "9b", 0.0453, 0.6769, 0.2793]], "relaxed_in": "r²SCAN+U (U = 2.4 eV on Ni and 3 eV on W)", "starting_structure": "a calculated one from the Alexandria database"}, "ground_state": {"method": "r²SCAN+U", "program": "our DFT code", "energy_above_hull_meV_per_atom": 51, "magnetic_order": "antiferromagnetic"}, "notes_on_the_results": {"notes": ["Where the asymmetry is near 1, Vzz's sign and axis say little."]}, "run_times": {"this_property": ["Our DFT code, r²SCAN+U single point with electric field gradients (20 atoms, 256 k-points, spin-polarised): 25 s on 16 vCPUs (AMD EPYC)."]}}